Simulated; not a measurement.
{"formula": "Hf3Ta3FeGa2", "space_group": "P-62m", "property": "electron–phonon coupling and superconductivity", "method": {"name": "An attempt at harmonic phonons and their coupling to the electrons by linear response in r²SCAN, without spin–orbit coupling", "program": "dft", "known_error": "In our tests, several metals that have been made had an imaginary phonon in PBEsol, and of the 48 that didn't, three had one in r²SCAN."}, "notes": ["The run wasn't on the structure given, but on the one to which it relaxes again in r²SCAN without moments.", "The remaining notes are on the crystal's structure and ground state.", "r²SCAN puts the magnetic metals Cr, Fe and Co too low in energy beside many of their compounds, so one that has been made can seem unstable, most of all where that element is among its competing phases."], "caution": "The crystal's structure or ground state is in some doubt; see the notes after the results.", "values": {"electron_phonon_coupling_lambda": null, "superconducting_temperature_K": null}, "structure": {"cell": {"a": 7.521, "c": 3.256}, "sites": [["Hf", "3f", 0.4022, 0, 0], ["Ta", "3g", 0.7525, 0, 0.5], ["Fe", "1a", 0, 0, 0], ["Ga", "2d", "1/3", "2/3", 0.5]], "relaxed_in": "r²SCAN", "starting_structure": "a calculated one from the Open Quantum Materials Database"}, "ground_state": {"method": "r²SCAN", "program": "dft", "energy_above_hull_meV_per_atom": 55, "magnetic_order": "antiferromagnetic"}, "notes_on_the_results": {"notes": ["No value is given. The ground state has moments, which a run in PBEsol didn't keep, and this calculation is of the crystal without them.", "In r²SCAN it has an imaginary harmonic phonon, of 11.5i meV at q = (0.5, 0, 0.5) in the reciprocal axes of the cell that is given. The crystal may distort, or be held by its atoms' own motion, or the functional may be wrong. In that phonon, Fe has 74% of the atoms' mean square displacement and Ta 24%. That displacement is 74% along c and 26% in the plane of a and b. Of the mean square motion between Fe and its nearest neighbours (Ta), 15% is along the bonds and the rest across them.", "The remaining notes are on the crystal's structure and ground state.", "DFT often gives a metal weak moments that the real one lacks, so this one's may not be real."]}, "run_times": {"this_property": ["r²SCAN single point, 2 runs (9 atoms): 12 s (63 k-points) and 71 s (735 k-points) on 4 vCPUs (Intel Xeon).", "r²SCAN relaxation (9 atoms, 300 k-points, 5 steps): 27 s on 4 vCPUs (Intel Xeon).", "r²SCAN relaxation (9 atoms, 735 k-points, 5 steps): 20 s on 16 vCPUs (Intel Xeon).", "r²SCAN DFPT electron–phonon coupling with its ground state, Boltzmann resistivity and Eliashberg equations, stopped early after an imaginary phonon (9 atoms, 432 k-points, 16-point q-mesh): 6.2 min on 60 vCPUs (Intel Xeon).", "Together these used 6.4 vCPU-hours."]}}